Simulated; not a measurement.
{"title": "Si(SiH₃)₄(g) + H* → Si(SiH₃)₃* + SiH₄(g), at a surface Si atom on H-covered Si(001)-2×1", "sort": "exchange with a surface group", "process": "epitaxy on Si from the vapour, or its doping, pretreatment or contamination", "equation": "Si(SiH₃)₄(g) + H* → Si(SiH₃)₃* + SiH₄(g)", "surface": "H-covered Si(001)-2×1: rows of dimers, eight to a cell. Each dangling bond bears H. The site is a surface Si atom. In the equation, * marks a group on the surface.", "molecules": ["neopentasilane"], "series": [{"series": "exchange with a surface group, as the reaction changes (crystal: Si; face: (001)-2×1; cover of the other sites: H; at a surface Si atom)", "what_changes": "the reaction", "here": "Si(SiH₃)₄(g) + H* → Si(SiH₃)₃* + SiH₄(g)"}, {"series": "exchange with a surface group, as the crystal changes (reaction: Si(SiH₃)₄(g) + H* → Si(SiH₃)₃* + SiH₄(g); face: (001)-2×1; cover of the other sites: H)", "what_changes": "the crystal", "here": "Si, at a surface Si atom"}, {"series": "exchange with a surface group, as the face changes (reaction: Si(SiH₃)₄(g) + H* → Si(SiH₃)₃* + SiH₄(g); crystal: Si; cover of the other sites: H; at a surface Si atom)", "what_changes": "the face", "here": "(001)-2×1"}, {"series": "exchange with a surface group, as the site's atoms change (reaction: Si(SiH₃)₄(g) + H* → Si(SiH₃)₃* + SiH₄(g); crystal: Si; face: (001)-2×1; cover of the other sites: H)", "what_changes": "the site's atoms", "here": "at a surface Si atom"}], "method": {"slab": "The slab has 7 atomic layers, and was built at the bulk's r²SCAN+rVV10 lattice constants. Its lowest two layers are held, as is the underside's ending of H. The top's reconstruction and cover were chosen, and weren't tested against others. For this record DFT relaxed all but the 64 held atoms of the slab's 160 (Si₁₁₂H₄₈), in a periodic cell of 15.37 by 15.37 Å at 90° (2.36 nm²) that is 30 Å high. Any DFT that went into making the slab beforehand, as for its lattice constants, was done in our DFT code, another plane-wave PAW code.", "dft": "Plane-wave PAW DFT in VASP 6.6.1, with a cutoff of 500 eV, the single k-point (0.25, 0.25), Gaussian smearing of 0.02 eV and a dipole correction. Each gas is one molecule in a box, at the same cutoff. The PAW datasets are VASP's H_GW and Si, whose projectors are applied in real space on slabs. Structures were converged on r²SCAN+rVV10's own forces, to 0.03 eV/Å unless a doubt says otherwise, by our optimiser, in which a learned potential only chooses the next point. Each energy is then a single point from a fresh start, with its total moment held at a whole number. Where a closed shell on a slab had orbitals that polarise easily, or a narrow gap, a start with opposed moments was tried too, and a triplet if that won, if the gap was narrow or, in r²SCAN+rVV10, if one atom had filled and empty levels close together. A molecule with a small gap was tried at other total moments. Other methods began from r²SCAN+rVV10's moments, and on a slab kept an open shell's total. The lowest state is given, and that search can miss a lower one. The values in HSE06-D3(BJ), rev-vdW-DF2 and RPBE are such single points on r²SCAN+rVV10's structures, and not those methods' own minima or saddles. RPBE has no dispersion term, so can put a state that dispersion binds, as it does a large adsorbed molecule, far too high. Short launches in RPBE start each run, seed its spins, and print the charges of r²SCAN+rVV10's orbitals, which they then hold still. Their energies and forces, of which VASP can warn, aren't used.", "search": "Paths were searched with the potential PET-MAD (PET-MAD-S 1.6, learned from r²SCAN without spin), with D3(BJ) added. From 1 choice of reacting atoms it relaxed 112 poses with the bonds half made, tried to climb from 20 of them to saddles, and drove the bonds from 26 other starts, and found 4 paths, repeats included. 2 of the lowest paths were then tried in DFT. The record gives one that runs downhill from the gas if there is one, and otherwise the lowest, preferring those without side reactions. Each saddle has a negative curvature in DFT, and was followed down on both sides. A lower path, or another reaction altogether, may exist. Any barrier between the gas and the path's start wasn't searched for in DFT.", "clusters": "A value “on a cluster” is the slab's in HSE06-D3(BJ), plus the named method's less HSE06-D3(BJ)'s on H22Si9, which is cut from each structure around the reacting atoms, with H on its 8 cut bonds. A gas is its own cluster. Those runs are PySCF's, all-electron and scalar-relativistic (X2C), with density fitting and no counterpoise correction. The functionals are in x2c-TZVPPall with added diffuse functions, and the VV10 and rVV10 terms are evaluated on densities that were converged without them. CCSD(T) is on restricted Hartree–Fock orbitals in x2c-TZVPPall, with a frozen core, and without the empty natural orbitals that MP2 and HSE06 hardly fill. MP2 adds those orbitals and the step to x2c-QZVPPall with diffuse functions, without extrapolating. Whatever the cluster leaves out, such as most of a molecule's binding by dispersion, stays the hybrid's. As a test of the cut, the change from r²SCAN+rVV10 to HSE06-D3(BJ) in the barrier differs by 0.08 eV between cluster and slab, or 3% of that value. In six other cases, ωB97M-V's values on a cluster lay a mean 0.07 eV (6%) from its values on the whole slab in our DFT code, mostly binding more, and 0.19 eV (25%) for one adsorption.", "zero_point_terms": "They are harmonic, from the vibrations of 13 atoms at and around the reacting bonds, with all the others held. Each is for r²SCAN+rVV10's own states, and needn't suit a method whose value is between others. None is given for a value whose free molecule isn't wholly among those atoms. DFT's are from central differences of 0.03 Å, which soften the turning of an X–H, so that a free H₂'s or HF's reads up to about 200i cm⁻¹. "}, "known_errors": ["This sort of step hasn't been checked against measurements. Where 17 of our saddles' energies from the gas were set against experiments, mostly for small molecules on silicon and metals, r²SCAN+rVV10 was off by 0.38 eV on average (70% of their mean size), and too low in 16. On the same structures the error was 0.30 eV (55%) in rev-vdW-DF2, 0.28 eV (51%) in RPBE. These checks, and any counts of repeated searches, are from calculations in our DFT code, another code. On our DFT code's structures for 81 cases, VASP's barriers and energies differed from that code's by a mean 0.016 eV in r²SCAN+rVV10 (1.4% of their mean size), by 0.009 eV or less in HSE06-D3(BJ) and RPBE (under 1%), and by 0.031 eV in rev-vdW-DF2 (3%). In the 38 quickest of 64 cases that were repeated whole, r²SCAN+rVV10's values differed by a median 0.013 eV (1%). But three of those searches ended with another path or site, and had values up to fourfold, or 1.5 eV, apart.", "In 94 random steps of this kind, a second search with two to four times the tries found a path more than 0.1 eV lower, or one with no barrier, in 6, where barriers averaged 1.0 eV. Six slower ones hadn't ended, and neither search can find a mechanism that wasn't among its routes.", "In our DFT code, a finer k-mesh moved barriers and reaction energies by under 0.01 eV on average (under 1%), and by 0.17 eV at most.", "Energies are electronic ones, extrapolated to no smearing, with no zero-point, thermal or entropy terms and no spin–orbit coupling. They hold for this slab and coverage, and the slab's size wasn't varied for this case."], "reacting_bonds": {"site_and_mechanism": "the two bonds swap partners", "bonds_to_form": ["Si161–Si11", "Si162–H159"], "bonds_to_break": ["Si161–Si162", "Si11–H159"]}, "outcome": "One saddle was found on the path.", "values": [{"quantity": "barrier", "definition": "The energy of the saddle less that of the adsorbed complex. The path itself starts 0.10 eV above the latter, and no barrier between those two was calculated.", "eV": {"r²SCAN+rVV10": 2.65, "CCSD(T) on a cluster": 2.9, "HSE06-D3(BJ)": 2.56, "rev-vdW-DF2": 2.51, "RPBE": 2.91, "ωB97M-V on a cluster": 2.81}, "agreement": "The slab's 3 methods with dispersion span 0.14 eV, or 5% of r²SCAN+rVV10's value.", "zero_point_term_to_add_eV": {"r²SCAN+rVV10": -0.03}}, {"quantity": "saddle's energy from the gas", "definition": "The energy of the saddle less that of the reactants apart. It's negative where the saddle lies below the gas's level.", "eV": {"r²SCAN+rVV10": 2.12, "CCSD(T) on a cluster": 2.19, "HSE06-D3(BJ)": 1.78, "rev-vdW-DF2": 1.91, "RPBE": 3.36, "ωB97M-V on a cluster": 2.07}, "agreement": "The slab's 3 methods with dispersion agree on the sign, and span 0.34 eV, or 16% of r²SCAN+rVV10's value. RPBE, without dispersion, has the same sign as r²SCAN+rVV10."}, {"quantity": "reverse barrier", "definition": "The energy of the saddle less that of the path's end.", "eV": {"r²SCAN+rVV10": 2.68, "CCSD(T) on a cluster": 3.03, "HSE06-D3(BJ)": 2.68, "rev-vdW-DF2": 2.57, "RPBE": 2.7, "ωB97M-V on a cluster": 2.92}, "agreement": "The slab's 3 methods with dispersion span 0.11 eV, or 4% of r²SCAN+rVV10's value.", "zero_point_term_to_add_eV": {"r²SCAN+rVV10": -0.03}}, {"quantity": "largest rise", "definition": "Each method's own largest rise from one state to a later one, between the reactants and the products, among the states that it calculated. In r²SCAN+rVV10 it's from the adsorbed complex to the saddle.", "eV": {"r²SCAN+rVV10": 2.65, "CCSD(T) on a cluster": 2.9, "HSE06-D3(BJ)": 2.56, "rev-vdW-DF2": 2.51, "RPBE": 3.36, "ωB97M-V on a cluster": 2.81}, "agreement": "The slab's 3 methods with dispersion span 0.14 eV, or 5% of r²SCAN+rVV10's value.", "zero_point_term_to_add_eV": {"r²SCAN+rVV10": -0.03}}, {"quantity": "adsorption energy", "definition": "The energy of the adsorbed complex less that of the reactants apart. It's negative where the gas binds, before it reacts. Only places near the reacting sites were searched.", "eV": {"r²SCAN+rVV10": -0.53, "CCSD(T) on a cluster": -0.71, "HSE06-D3(BJ)": -0.78, "rev-vdW-DF2": -0.6, "RPBE": 0.45, "ωB97M-V on a cluster": -0.73}, "agreement": "The slab's 3 methods with dispersion agree on the sign, and span 0.25 eV, or 47% of r²SCAN+rVV10's value. RPBE, without dispersion, has the opposite sign to r²SCAN+rVV10."}, {"quantity": "reaction energy", "definition": "The energy of the products apart less that of the reactants apart. It's negative where the step releases energy. The surface after was relaxed from this path's end, and may not be in its lowest form.", "eV": {"r²SCAN+rVV10": -0.54, "CCSD(T) on a cluster": -0.81, "HSE06-D3(BJ)": -0.82, "rev-vdW-DF2": -0.63, "RPBE": 0.35, "ωB97M-V on a cluster": -0.79}, "agreement": "The slab's 3 methods with dispersion agree on the sign, and span 0.28 eV, or 52% of r²SCAN+rVV10's value. RPBE, without dispersion, has the opposite sign to r²SCAN+rVV10."}, {"quantity": "reaction energy before anything leaves", "definition": "The energy of the path's end less that of the reactants apart.", "eV": {"r²SCAN+rVV10": -0.56, "CCSD(T) on a cluster": -0.84, "HSE06-D3(BJ)": -0.9, "rev-vdW-DF2": -0.66, "RPBE": 0.67, "ωB97M-V on a cluster": -0.85}, "agreement": "The slab's 3 methods with dispersion agree on the sign, and span 0.34 eV, or 61% of r²SCAN+rVV10's value. RPBE, without dispersion, has the opposite sign to r²SCAN+rVV10."}, {"quantity": "desorption energy of what leaves", "definition": "The energy of the products apart less that of the path's end. It includes the surface's relaxation afterwards, and no barrier to it was searched for.", "eV": {"r²SCAN+rVV10": 0.03, "CCSD(T) on a cluster": 0.03, "HSE06-D3(BJ)": 0.08, "rev-vdW-DF2": 0.04, "RPBE": -0.31, "ωB97M-V on a cluster": 0.06}, "agreement": "The slab's 3 methods with dispersion agree on the sign, and span 0.05 eV.", "zero_point_term_to_add_eV": {"r²SCAN+rVV10": -0.05}}], "rate_constants": {"about": "log₁₀ of rates in s⁻¹ over one saddle at one site, by harmonic transition-state theory. Each takes its method's energies, and r²SCAN+rVV10's quantum vibrations of the atoms that the zero-point terms cover, with those under 50 cm⁻¹ raised to that. The spread is that of the methods with dispersion. It isn't the whole error, since tunnelling, other paths, anharmonic motion and the other atoms' entropy are left out. None is given where a barrier is too low for the theory, or from a molecule that the method binds by under 3kT. They haven't been checked against measurements, and aren't rates of growth or etching.", "tables": [{"of": "From the adsorbed complex over the saddle. The molecule can desorb instead, so this doesn't rank gases by how readily they react.", "rates": [{"celsius": 400, "log10_per_second": {"r²SCAN+rVV10": -7.4, "CCSD(T) on a cluster": -9.2, "HSE06-D3(BJ)": -6.7, "rev-vdW-DF2": -6.3, "RPBE": null, "ωB97M-V on a cluster": -8.6}, "spread_in_decades": 2.9}, {"celsius": 600, "log10_per_second": {"r²SCAN+rVV10": -2.9, "CCSD(T) on a cluster": -4.3, "HSE06-D3(BJ)": -2.4, "rev-vdW-DF2": -2.1, "RPBE": null, "ωB97M-V on a cluster": -3.8}, "spread_in_decades": 2.2}, {"celsius": 800, "log10_per_second": {"r²SCAN+rVV10": -0.1, "CCSD(T) on a cluster": -1.2, "HSE06-D3(BJ)": 0.4, "rev-vdW-DF2": 0.6, "RPBE": null, "ωB97M-V on a cluster": -0.8}, "spread_in_decades": 1.8}, {"celsius": 1000, "log10_per_second": {"r²SCAN+rVV10": 1.9, "CCSD(T) on a cluster": 0.9, "HSE06-D3(BJ)": 2.2, "rev-vdW-DF2": 2.4, "RPBE": null, "ωB97M-V on a cluster": 1.2}, "spread_in_decades": 1.5}]}]}, "notes": ["HSE06-D3(BJ)'s exact exchange is on VASP's coarser grid (PRECFOCK = Fast). "], "states": {"about": "All of these are r²SCAN+rVV10's, unless a key names another method. An atom's number is its place in the cell, and a bonded neighbour is any atom within about 1.3 times the sum of the covalent radii, which at a saddle can be a mere contact. Energies count from the surface before the step, with any arriving gas far away. An imaginary wavenumber is from DFT's curvature along a direction that the optimiser's model gave, so its size is roughly a lower limit. Stiff vibrations are the harmonic ones above 1300 cm⁻¹, of the atoms around the reacting bonds alone. A slab's gap and edges are those of the whole thin slab at its k-points, surface states and underside included, so they aren't the material's own. Those points omit Γ, so they can overstate even the slab's gap, and serve only to compare states. Where a molecule has no bound empty level, its LUMO is a state of its box. The dipole is the whole cell's, and is positive where its positive end is on top. Bader's charges are left out where their basins were doubtful, and on a slab with covalent bonds between like atoms, where their signs can mislead. Hirshfeld's are on another scale, and are usually several times smaller. ", "in_order": [{"state": "the surface before the step", "is": "a minimum", "lengths_Å": {"Si11–H159": 1.49}, "stiff_vibrations_per_cm": [2156], "bonded_neighbours_Å": {"Si11": "H159 1.49, Si23 2.35, Si27 2.35, Si12 2.41", "H159": "Si11 1.49"}, "hirshfeld_charges_e": {"Si11": 0.07, "H159": -0.07}, "gap_eV": {"r²SCAN+rVV10": 1.97, "HSE06-D3(BJ)": 2.4}, "band_edges_from_the_vacuum_eV": {"r²SCAN+rVV10": {"highest_filled": -5.38, "lowest_empty": -3.4}, "HSE06-D3(BJ)": {"highest_filled": -5.62, "lowest_empty": -3.22}}, "dipole_e_Å": 0.21}, {"state": "the arriving gas", "is": "a molecule of Si₅H₁₂", "lengths_Å": {"Si161–Si162": 2.33}, "stiff_vibrations_per_cm": [2203, 2215, 2216], "bonded_neighbours_Å": {"Si161": "Si162 2.33, Si174 2.33, Si166 2.33, Si170 2.33", "Si162": "H164 1.48, H163 1.48, H165 1.48, Si161 2.33"}, "hirshfeld_charges_e": {"Si161": 0.01, "Si162": 0.21}, "homo_lumo_gap_eV": {"r²SCAN+rVV10": 6.25, "HSE06-D3(BJ)": 6.85}}, {"state": "the adsorbed complex", "is": "a minimum off the path, the lowest that was found with the gas whole, which may lie at another site", "energy_eV": -0.53, "lengths_Å": {"Si161–Si162": 2.33, "Si174–H159": 2.76, "Si161–H159": 2.96}, "stiff_vibrations_per_cm": [2152, 2183, 2202, 2213], "bonded_neighbours_Å": {"H159": "Si11 1.49", "Si161": "Si162 2.33, Si166 2.34, Si170 2.34, Si174 2.35", "Si162": "H164 1.48, H163 1.49, H165 1.49, Si161 2.33", "Si174": "H177 1.49, H175 1.49, H176 1.49, Si161 2.35"}, "hirshfeld_charges_e": {"H159": -0.07, "Si161": 0.01, "Si162": 0.2, "Si174": 0.21}, "gap_eV": {"r²SCAN+rVV10": 1.97, "HSE06-D3(BJ)": 2.4}, "dipole_e_Å": 0.18}, {"state": "the path's start", "is": "a minimum", "energy_eV": -0.43, "lengths_Å": {"Si161–Si11": 4.45, "Si162–H159": 2.71, "Si161–Si162": 2.35, "Si11–H159": 1.49}}, {"state": "the saddle", "is": "a saddle", "energy_eV": 2.12, "lengths_Å": {"Si161–Si11": 2.8, "Si162–H159": 1.72, "Si161–Si162": 2.57, "Si11–H159": 1.66}, "angles_deg": {"Si162–Si161–Si11": 59, "H159–Si11–Si161": 81, "Si161–Si162–H159": 88, "Si11–H159–Si162": 104}, "imaginary_wavenumber_per_cm": 323, "stiff_vibrations_per_cm": [1386, 2036, 2086, 2205], "bonded_neighbours_Å": {"Si11": "H159 1.66, Si27 2.38, Si23 2.40, Si12 2.55, Si162 2.66, Si161 2.80", "H159": "Si11 1.66, Si162 1.72", "Si161": "Si174 2.34, Si170 2.34, Si166 2.36, Si162 2.57, Si11 2.80", "Si162": "H164 1.48, H163 1.50, H165 1.51, H159 1.72, Si161 2.57, Si11 2.66"}, "hirshfeld_charges_e": {"Si11": 0.08, "H159": -0.08, "Si161": -0.01, "Si162": 0.21}, "gap_eV": {"r²SCAN+rVV10": 1.55, "HSE06-D3(BJ)": 1.97}, "dipole_e_Å": 0.15}, {"state": "the path's end", "is": "a minimum", "energy_eV": -0.56, "lengths_Å": {"Si161–Si11": 2.36, "Si162–H159": 1.48, "Si161–Si162": 4.34, "Si11–H159": 4.2}, "stiff_vibrations_per_cm": [2210, 2225, 2231, 2237], "bonded_neighbours_Å": {"Si11": "Si161 2.36, Si23 2.37, Si27 2.38, Si12 2.40", "H159": "Si162 1.48", "Si161": "Si174 2.34, Si166 2.35, Si170 2.36, Si11 2.36", "Si162": "H163 1.48, H165 1.48, H164 1.48, H159 1.48"}, "hirshfeld_charges_e": {"Si11": 0.01, "H159": -0.07, "Si161": 0.01, "Si162": 0.27}, "gap_eV": {"r²SCAN+rVV10": 1.97, "HSE06-D3(BJ)": 2.4}, "dipole_e_Å": 0.18}, {"state": "the surface after the step", "is": "a minimum", "lengths_Å": {"Si161–Si11": 2.36}, "bonded_neighbours_Å": {"Si11": "Si161 2.36, Si23 2.36, Si27 2.36, Si12 2.42", "Si161": "Si170 2.33, Si174 2.34, Si166 2.35, Si11 2.36"}, "hirshfeld_charges_e": {"Si11": 0.01, "Si161": 0.0}, "gap_eV": {"r²SCAN+rVV10": 1.97, "HSE06-D3(BJ)": 2.4}, "band_edges_from_the_vacuum_eV": {"r²SCAN+rVV10": {"highest_filled": -5.39, "lowest_empty": -3.41}, "HSE06-D3(BJ)": {"highest_filled": -5.63, "lowest_empty": -3.23}}, "dipole_e_Å": 0.2}, {"state": "the leaving gas", "is": "a molecule of SiH₄", "lengths_Å": {"Si162–H159": 1.48}, "stiff_vibrations_per_cm": [2233, 2243, 2245, 2246], "bonded_neighbours_Å": {"H159": "Si162 1.48", "Si162": "H164 1.48, H163 1.48, H159 1.48, H165 1.48"}, "hirshfeld_charges_e": {"H159": -0.07, "Si162": 0.29}, "homo_lumo_gap_eV": {"r²SCAN+rVV10": 8.76, "HSE06-D3(BJ)": 9.01}}]}, "structures": {"about": "Positions in Å of the reacting groups and the atoms that hold them, with the vacuum along +z. The slab is periodic in its plane, so two bonded atoms may be printed a cell apart. The minima and saddles are r²SCAN+rVV10's.", "the path's start": "Si11 8.43 7.69 14.96; Si12 10.83 7.69 14.98; Si23 7.80 5.76 13.77; Si27 7.80 9.61 13.76; H159 7.93 7.70 16.37; Si161 8.06 7.64 19.40; Si162 6.00 7.69 18.27; H163 5.90 8.89 17.41; H164 5.84 6.48 17.43; H165 4.88 7.72 19.26; Si166 7.68 7.48 21.70; H167 8.95 7.15 22.41; H168 7.15 8.75 22.24; H169 6.70 6.40 21.97; Si170 9.36 5.80 18.77; H171 10.67 5.84 19.47; H172 8.67 4.53 19.13; H173 9.61 5.80 17.31; Si174 9.26 9.60 18.94; H175 10.51 9.64 19.74; H176 9.62 9.64 17.49; H177 8.44 10.79 19.25", "the saddle": "Si11 8.26 7.72 15.12; Si12 10.81 7.71 15.02; Si23 7.80 5.76 13.81; Si27 7.81 9.62 13.76; H159 6.68 7.56 15.59; Si161 8.62 7.94 17.89; Si162 6.48 8.80 16.77; H163 5.78 9.55 15.67; H164 5.57 7.86 17.48; H165 6.78 9.95 17.70; Si166 7.21 7.54 19.74; H167 8.07 7.29 20.93; H168 6.32 8.70 20.03; H169 6.39 6.33 19.49; Si170 9.86 5.98 18.21; H171 11.03 6.31 19.07; H172 9.06 4.93 18.88; H173 10.36 5.45 16.93; Si174 9.95 9.70 18.64; H175 10.12 9.51 20.10; H176 11.30 9.70 18.02; H177 9.30 11.02 18.40", "the path's end": "Si11 8.47 7.66 15.06; Si12 10.87 7.70 14.95; Si23 7.82 5.77 13.78; Si27 7.80 9.58 13.83; H159 5.39 9.62 17.15; Si161 8.02 7.36 17.36; Si162 4.79 10.06 18.43; H163 5.00 11.51 18.60; H164 3.33 9.76 18.41; H165 5.42 9.33 19.55; Si166 5.99 6.24 17.72; H167 6.23 5.09 18.63; H168 4.89 7.06 18.30; H169 5.53 5.71 16.41; Si170 9.55 5.90 18.40; H171 9.55 6.27 19.84; H172 9.12 4.48 18.30; H173 10.93 6.02 17.89; Si174 8.49 9.26 18.64; H175 8.39 8.90 20.08; H176 9.91 9.63 18.35; H177 7.65 10.45 18.38"}, "run_times": ["relaxations with the learned potential PET-MAD and D3(BJ) (160 atoms): 34 s on 8 vCPUs (AMD EPYC).", "search for the step's paths with the learned potential PET-MAD and D3(BJ) (177 atoms): 9,814 s on 16 vCPUs (AMD EPYC).", "single points of a molecule or a capped cluster in HSE06-D3(BJ), ωB97M-V, r²SCAN+rVV10, in a triple-zeta basis, in PySCF, 7 runs (5 to 31 atoms): 16 to 482 s each on 8 vCPUs (Intel Xeon).", "CCSD(T) of a molecule or a capped cluster in a triple-zeta basis, with MP2 in a quadruple-zeta one, in PySCF, 3 runs (5 to 17 atoms): 10 to 120 s each on 8 vCPUs (Intel Xeon).", "CCSD(T) of a molecule or a capped cluster in a triple-zeta basis, with MP2 in a quadruple-zeta one, in PySCF, 4 runs (26 to 31 atoms): 547 to 2,667 s each on 16 vCPUs (AMD EPYC)."]}